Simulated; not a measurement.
{"material": "monolayer GaS on Zr(0001)", "family": "contacts to monolayer semiconductors", "design": {"channel": "GaS", "contact": "Zr", "face": null}, "system": "monolayer GaS on Zr(0001)", "channel": "GaS", "contact": "Zr", "contact_structure": "hcp", "contact_face": "(0001)", "method": "One unstrained sheet on a slab of the contact, relaxed in r²SCAN+rVV10 by our DFT code, with 0.1 eV of Gaussian smearing, from a structure that the learned potential PET-MAD had chosen and relaxed. The free sheet's HSE06 band edges, with spin–orbit shifts from r²SCAN in VASP, are placed by the electrostatic potential at the sheet's innermost atoms. The values are the cells' weighted mean.", "check_against_measurements": {"summary": "Against published spectra of 18 monolayers on clean conductors (such as those of Bruix et al.), hole barriers were 0.20 eV off (root mean square, and 0.64 at worst), and the change from one channel to another 0.13 eV off, while three monolayer transistors' electron barriers (Xing et al. and Liu et al.) were 0.16 to 0.63 eV under the calculated ones. The change from one contact to another is much less sure: in those spectra it was 0.23 eV off, no better than predicting no change (0.20), and in devices, mostly of thicker flakes that were calculated as one sheet, it was 0.34 eV off against 0.42, a gain that rests on one laboratory's series, with only 5 of 14 large calculated changes measured at half their size or more. One more measured contact gave no result, as its relaxation didn't settle. A later comparison, with one spectrum each of MoSSe, WSSe, PtTe₂, phosphorene, arsenene and PbI₂ (such as that of Sakano et al.), was worse: their hole barriers were 0.38 eV off (0.73 for phosphorene), and a change of channel 0.41 eV, against 0.73 for predicting none. Beyond those, only the dichalcogenides of Mo and W, PtSe₂, InSe and GaSe were compared. The other properties, the metallic compounds and most of the other contacts weren't.", "properties": {"electron barrier": {"bar": "missed, with an error of 0.23 eV in a change of contact in spectra, against 0.20 for predicting no change, though it met the bar in devices and, over all the spectra, for a change of channel", "least_change_taken_as_resolved": "0.45 eV"}, "hole barrier": {"bar": "missed, with an error of 0.23 eV in a change of contact in spectra, against 0.20 for predicting no change, though it met the bar in devices and, over all the spectra, for a change of channel", "least_change_taken_as_resolved": "0.45 eV"}}, "failed": {"a barrier's change between two contacts, against spectra": "an error in a change of 0.23 eV, against a bar of 0.40 and 0.20 for predicting no change, though it beat that against devices"}}, "limits": "This is an ideal, clean and static contact to an undoped sheet, unlike a metal that is evaporated straight onto one. The free sheet's edges are moved rigidly, which leaves out the contact's screening of the gap and the mixing of their states. Barriers read from transistors can be far lower. Only pure Fe, Co and Ni have spin, and no charge density wave is looked for, though a contact's free top layer can relax into one. The sheet can shift one thin slab's work function by up to about 0.3 eV.", "caution": "Some of these results are doubtful; see the notes after them.", "definitions": "The electron barrier is the sheet's conduction edge less the Fermi level, and the hole barrier the Fermi level less its valence edge. The spacing is between the two facing planes of atoms. The work of separation parts the two without letting either relax.", "free_sheet": {"structure": "GaSe type", "lattice_A": [3.576, 3.576], "ionisation_energy_eV": 6.808, "electron_affinity_eV": 3.534}, "values": {"electron_barrier_eV": 1.517, "hole_barrier_eV": 1.757, "work_function_of_slab_underside_eV": 4.348, "vacuum_level_change_on_adding_sheet_eV": 0.702, "rigid_work_of_separation_J_per_m2": 5.836, "spacing_between_outer_planes_A": 1.832}, "cells": [{"contact_thickness": "4 planes", "contact_strains": [-0.0031, -0.0031], "area_A2": 143.96, "weight": 0.5, "values": {"electron_barrier_eV": 1.574, "hole_barrier_eV": 1.7, "work_function_of_slab_underside_eV": 4.344, "vacuum_level_change_on_adding_sheet_eV": 0.752, "rigid_work_of_separation_J_per_m2": 5.986, "spacing_between_outer_planes_A": 1.825}, "largest_force_eV_per_A": 0.033, "structure_from_learned_potential": {"cell_A": [[-3.576, 12.387, 0.0], [-8.94, -9.291, 0.0], [0.0, 0.0, 29.85]], "symbols": ["Ga", "Ga", "S", "S", "Ga", "Ga", "S", "S", "Ga", "Ga", "S", "S", "Ga", "Ga", "S", "S", "Ga", "Ga", "S", "S", "Ga", "Ga", "S", "S", "Ga", "Ga", "S", "S", "Ga", "Ga", "S", "S", "Ga", "Ga", "S", "S", "Ga", "Ga", "S", "S", "Ga", "Ga", "S", "S", "Ga", "Ga", "S", "S", "Ga", "Ga", "S", "S", "Zr", "Zr", "Zr", "Zr", "Zr", "Zr", "Zr", "Zr", "Zr", "Zr", "Zr", "Zr", "Zr", "Zr", "Zr", "Zr", "Zr", "Zr", "Zr", "Zr", "Zr", "Zr", "Zr", "Zr", "Zr", "Zr", "Zr", "Zr", "Zr", "Zr", "Zr", "Zr", "Zr", "Zr", "Zr", "Zr", "Zr", "Zr", "Zr", "Zr", "Zr", "Zr", "Zr", "Zr", "Zr", "Zr", "Zr", "Zr", "Zr", "Zr", "Zr", "Zr", "Zr", "Zr", "Zr", "Zr", "Zr", "Zr", "Zr", "Zr", "Zr", "Zr", "Zr", "Zr"], "positions_A": [[-12.658, -7.304, 21.026], [-13.082, -6.744, 18.601], [-12.64, -5.075, 21.797], [-12.607, -3.742, 16.547], [-14.346, -4.051, 20.588], [-14.026, -2.82, 18.383], [-14.399, -2.138, 22.072], [-13.512, -0.443, 16.296], [-16.16, -0.832, 21.391], [-16.011, 0.542, 19.412], [-16.253, 1.03, 22.85], [-16.149, 2.031, 16.31], [-10.922, -4.056, 20.548], [-11.388, -4.897, 18.285], [-10.805, -2.008, 21.622], [-10.315, -1.304, 16.548], [-12.73, -0.848, 21.016], [-13.592, -0.361, 18.675], [-12.544, 1.08, 22.342], [-11.308, 1.919, 16.401], [-14.535, 1.989, 21.504], [-14.149, 2.136, 18.939], [-14.394, 4.232, 22.178], [-13.639, 4.493, 16.293], [-8.993, -0.889, 20.618], [-9.624, -0.088, 18.372], [-9.083, 1.086, 21.884], [-7.922, 1.068, 16.7], [-10.969, 2.073, 20.885], [-11.664, 1.384, 18.645], [-10.857, 4.3, 21.496], [-8.959, 4.103, 16.458], [-12.861, 5.148, 20.582], [-14.261, 4.577, 18.606], [-12.677, 7.289, 21.571], [-13.043, 7.798, 16.722], [-5.177, -1.131, 21.2], [-5.134, -0.99, 18.34], [-5.533, 1.019, 22.094], [-4.55, 2.201, 16.24], [-7.253, 1.903, 20.723], [-6.354, 1.206, 18.557], [-7.261, 4.136, 21.489], [-6.77, 6.39, 16.654], [-9.002, 5.286, 20.503], [-8.608, 5.689, 18.061], [-9.189, 7.25, 21.731], [-9.811, 7.141, 16.616], [-10.901, 8.32, 20.534], [-11.16, 8.469, 18.022], [-10.858, 10.321, 21.673], [-10.507, 10.301, 16.673], [-2.621, 9.264, 14.72], [-4.91, 6.937, 14.683], [-1.748, 6.174, 14.841], [-7.195, 4.683, 14.689], [-3.994, 3.927, 14.545], [-0.853, 3.184, 14.581], [-9.344, 2.247, 14.788], [-6.299, 1.489, 14.589], [-3.1, 0.809, 14.646], [0.021, -0.008, 14.556], [-8.431, -0.821, 14.904], [-5.397, -1.579, 14.579], [-2.264, -2.313, 14.573], [-7.592, -3.874, 14.738], [-4.471, -4.713, 14.735], [-6.637, -6.957, 14.663], [-10.281, -1.29, 12.079], [-3.576, 5.678, 12.079], [-9.387, -4.387, 12.079], [-5.811, 3.355, 12.079], [-2.682, 2.581, 12.079], [-8.493, -7.484, 12.079], [-8.046, 1.032, 12.079], [-4.917, 0.258, 12.079], [-1.788, -0.516, 12.079], [-11.175, 1.806, 12.079], [-7.152, -2.065, 12.079], [-4.023, -2.839, 12.079], [-4.47, 8.774, 12.079], [-6.258, -5.161, 12.079], [-6.705, 6.452, 12.079], [-8.94, 4.129, 12.079], [-2.682, 9.29, 9.432], [-4.917, 6.968, 9.432], [-1.788, 6.194, 9.432], [-7.152, 4.645, 9.432], [-4.023, 3.871, 9.432], [-0.894, 3.097, 9.432], [-9.387, 2.323, 9.432], [-6.258, 1.548, 9.432], [-3.129, 0.774, 9.432], [0.0, 0.0, 9.432], [-8.493, -0.774, 9.432], [-5.364, -1.548, 9.432], [-2.235, -2.323, 9.432], [-7.599, -3.871, 9.432], [-4.47, -4.645, 9.432], [-6.705, -6.968, 9.432], [-10.281, -1.29, 7.0], [-3.576, 5.678, 7.0], [-9.387, -4.387, 7.0], [-5.811, 3.355, 7.0], [-2.682, 2.581, 7.0], [-8.493, -7.484, 7.0], [-8.046, 1.032, 7.0], [-4.917, 0.258, 7.0], [-1.788, -0.516, 7.0], [-11.175, 1.806, 7.0], [-7.152, -2.065, 7.0], [-4.023, -2.839, 7.0], [-4.47, 8.774, 7.0], [-6.258, -5.161, 7.0], [-6.705, 6.452, 7.0], [-8.94, 4.129, 7.0]]}, "structure_after_dft": {"cell_A": [[-3.576, 12.387, 0.0], [-8.94, -9.291, 0.0], [0.0, 0.0, 29.85]], "symbols": ["Ga", "Ga", "S", "S", "Ga", "Ga", "S", "S", "Ga", "Ga", "S", "S", "Ga", "Ga", "S", "S", "Ga", "Ga", "S", "S", "Ga", "Ga", "S", "S", "Ga", "Ga", "S", "S", "Ga", "Ga", "S", "S", "Ga", "Ga", "S", "S", "Ga", "Ga", "S", "S", "Ga", "Ga", "S", "S", "Ga", "Ga", "S", "S", "Ga", "Ga", "S", "S", "Zr", "Zr", "Zr", "Zr", "Zr", "Zr", "Zr", "Zr", "Zr", "Zr", "Zr", "Zr", "Zr", "Zr", "Zr", "Zr", "Zr", "Zr", "Zr", "Zr", "Zr", "Zr", "Zr", "Zr", "Zr", "Zr", "Zr", "Zr", "Zr", "Zr", "Zr", "Zr", "Zr", "Zr", "Zr", "Zr", "Zr", "Zr", "Zr", "Zr", "Zr", "Zr", "Zr", "Zr", "Zr", "Zr", "Zr", "Zr", "Zr", "Zr", "Zr", "Zr", "Zr", "Zr", "Zr", "Zr", "Zr", "Zr", "Zr", "Zr", "Zr", "Zr", "Zr", "Zr"], "positions_A": [[-12.887, -6.996, 21.108], [-12.656, -7.264, 18.638], [-12.667, -4.813, 21.886], [-12.591, -3.821, 16.612], [-14.372, -3.811, 20.661], [-13.961, -2.815, 18.388], [-14.471, -1.907, 22.077], [-13.46, -0.487, 16.248], [-16.218, -0.629, 21.249], [-15.754, 0.472, 19.149], [-16.308, 1.235, 22.697], [-16.121, 1.937, 16.278], [-10.96, -3.952, 20.514], [-11.33, -5.025, 18.314], [-10.781, -1.891, 21.558], [-10.307, -1.353, 16.49], [-12.716, -0.714, 21.043], [-13.384, -0.392, 18.646], [-12.537, 1.25, 22.323], [-11.316, 1.925, 16.359], [-14.538, 2.138, 21.434], [-13.915, 2.094, 18.98], [-14.483, 4.431, 21.974], [-13.53, 4.485, 16.264], [-8.946, -0.776, 20.596], [-9.481, -0.172, 18.272], [-9.083, 1.23, 21.779], [-7.954, 1.021, 16.647], [-10.982, 2.222, 20.805], [-11.418, 1.29, 18.613], [-10.838, 4.436, 21.471], [-8.959, 4.082, 16.439], [-12.783, 5.336, 20.529], [-13.84, 4.462, 18.527], [-12.661, 7.445, 21.502], [-13.053, 7.777, 16.705], [-5.316, -0.684, 21.312], [-4.474, -0.493, 18.98], [-5.665, 1.401, 22.368], [-4.612, 2.212, 16.418], [-7.208, 2.094, 20.705], [-6.484, 0.889, 18.606], [-7.295, 4.325, 21.448], [-6.755, 6.432, 16.676], [-9.021, 5.434, 20.431], [-8.628, 5.713, 18.001], [-9.19, 7.414, 21.616], [-9.824, 7.185, 16.609], [-10.888, 8.53, 20.471], [-11.188, 8.608, 17.97], [-10.871, 10.468, 21.734], [-10.574, 10.311, 16.516], [-2.607, 9.253, 14.671], [-4.914, 6.889, 14.66], [-1.788, 6.108, 14.807], [-7.191, 4.682, 14.674], [-4.03, 3.891, 14.602], [-0.88, 3.182, 14.554], [-9.357, 2.255, 14.703], [-6.296, 1.5, 14.656], [-3.128, 0.805, 14.707], [0.021, -0.031, 14.512], [-8.468, -0.815, 14.758], [-5.39, -1.577, 14.596], [-2.235, -2.323, 14.573], [-7.601, -3.88, 14.676], [-4.48, -4.698, 14.705], [-6.657, -6.954, 14.651], [-10.281, -1.29, 12.1], [-3.576, 5.678, 12.1], [-9.387, -4.387, 12.1], [-5.811, 3.355, 12.1], [-2.682, 2.581, 12.1], [-8.493, -7.484, 12.1], [-8.046, 1.032, 12.1], [-4.917, 0.258, 12.1], [-1.788, -0.516, 12.1], [-11.175, 1.806, 12.1], [-7.152, -2.065, 12.1], [-4.023, -2.839, 12.1], [-4.47, 8.774, 12.1], [-6.258, -5.161, 12.1], [-6.705, 6.452, 12.1], [-8.94, 4.129, 12.1], [-2.682, 9.29, 9.442], [-4.917, 6.968, 9.442], [-1.788, 6.194, 9.442], [-7.152, 4.645, 9.442], [-4.023, 3.871, 9.442], [-0.894, 3.097, 9.442], [-9.387, 2.323, 9.442], [-6.258, 1.548, 9.442], [-3.129, 0.774, 9.442], [0.0, 0.0, 9.442], [-8.493, -0.774, 9.442], [-5.364, -1.548, 9.442], [-2.235, -2.323, 9.442], [-7.599, -3.871, 9.442], [-4.47, -4.645, 9.442], [-6.705, -6.968, 9.442], [-10.281, -1.29, 7.015], [-3.576, 5.678, 7.015], [-9.387, -4.387, 7.015], [-5.811, 3.355, 7.015], [-2.682, 2.581, 7.015], [-8.493, -7.484, 7.015], [-8.046, 1.032, 7.015], [-4.917, 0.258, 7.015], [-1.788, -0.516, 7.015], [-11.175, 1.806, 7.015], [-7.152, -2.065, 7.015], [-4.023, -2.839, 7.015], [-4.47, 8.774, 7.015], [-6.258, -5.161, 7.015], [-6.705, 6.452, 7.015], [-8.94, 4.129, 7.015]]}}, {"contact_thickness": "5 planes", "contact_strains": [-0.0031, -0.0031], "area_A2": 143.96, "weight": 0.5, "values": {"electron_barrier_eV": 1.46, "hole_barrier_eV": 1.814, "work_function_of_slab_underside_eV": 4.351, "vacuum_level_change_on_adding_sheet_eV": 0.653, "rigid_work_of_separation_J_per_m2": 5.685, "spacing_between_outer_planes_A": 1.839}, "largest_force_eV_per_A": 0.018, "structure_from_learned_potential": {"cell_A": [[-3.576, 12.387, 0.0], [-8.94, -9.291, 0.0], [0.0, 0.0, 32.375]], "symbols": ["Ga", "Ga", "S", "S", "Ga", "Ga", "S", "S", "Ga", "Ga", "S", "S", "Ga", "Ga", "S", "S", "Ga", "Ga", "S", "S", "Ga", "Ga", "S", "S", "Ga", "Ga", "S", "S", "Ga", "Ga", "S", "S", "Ga", "Ga", "S", "S", "Ga", "Ga", "S", "S", "Ga", "Ga", "S", "S", "Ga", "Ga", "S", "S", "Ga", "Ga", "S", "S", "Zr", "Zr", "Zr", "Zr", "Zr", "Zr", "Zr", "Zr", "Zr", "Zr", "Zr", "Zr", "Zr", "Zr", "Zr", "Zr", "Zr", "Zr", "Zr", "Zr", "Zr", "Zr", "Zr", "Zr", "Zr", "Zr", "Zr", "Zr", "Zr", "Zr", "Zr", "Zr", "Zr", "Zr", "Zr", "Zr", "Zr", "Zr", "Zr", "Zr", "Zr", "Zr", "Zr", "Zr", "Zr", "Zr", "Zr", "Zr", "Zr", "Zr", "Zr", "Zr", "Zr", "Zr", "Zr", "Zr", "Zr", "Zr", "Zr", "Zr", "Zr", "Zr", "Zr", "Zr", "Zr", "Zr", "Zr", "Zr", "Zr", "Zr", "Zr", "Zr", "Zr", "Zr", "Zr", "Zr", "Zr", "Zr", "Zr", "Zr"], "positions_A": [[-11.513, 2.009, 24.187], [-11.369, 2.236, 21.738], [-11.5, 4.056, 25.375], [-10.745, 3.662, 18.864], [-13.122, 5.016, 23.968], [-12.214, 4.684, 21.73], [-13.246, 7.324, 24.395], [-13.023, 7.999, 19.189], [-15.02, 8.126, 23.117], [-14.849, 7.686, 20.657], [-15.045, 10.178, 24.198], [-16.118, 8.772, 19.088], [-10.047, 4.827, 23.621], [-10.062, 5.108, 20.731], [-9.736, 7.164, 24.151], [-9.928, 7.097, 19.146], [-11.486, 8.218, 23.125], [-11.212, 8.447, 20.62], [-11.455, 10.302, 24.106], [-10.857, 10.406, 19.26], [-13.297, 11.441, 23.266], [-13.966, 12.47, 21.127], [-13.149, 13.228, 24.811], [-13.534, 12.453, 18.846], [-7.895, 8.111, 23.066], [-6.672, 8.406, 20.922], [-7.903, 10.226, 24.106], [-7.567, 9.572, 19.13], [-9.633, 11.386, 23.062], [-10.358, 12.156, 20.826], [-9.608, 13.338, 24.392], [-8.593, 12.8, 19.268], [-11.508, 14.442, 23.589], [-11.968, 14.075, 21.209], [-11.546, 16.528, 24.574], [-11.068, 15.268, 19.186], [-4.342, 8.274, 23.373], [-4.156, 9.423, 21.167], [-4.442, 10.085, 24.914], [-4.314, 8.825, 18.918], [-5.909, 11.333, 23.555], [-4.953, 11.907, 21.26], [-6.18, 13.393, 24.68], [-5.214, 11.915, 18.894], [-7.835, 14.261, 23.209], [-6.949, 13.455, 20.997], [-7.996, 16.449, 23.984], [-6.234, 15.028, 19.27], [-9.954, 17.396, 23.079], [-11.145, 17.215, 20.862], [-9.724, 19.442, 24.208], [-10.31, 18.775, 19.227], [-2.722, 9.272, 17.059], [-4.977, 6.934, 17.352], [-1.805, 6.134, 17.288], [-7.192, 4.66, 17.24], [-3.932, 3.872, 17.291], [-0.935, 3.11, 17.334], [-9.334, 2.251, 17.316], [-6.239, 1.554, 17.281], [-3.172, 0.784, 17.311], [0.028, 0.006, 17.146], [-8.4, -0.848, 17.149], [-5.373, -1.524, 17.462], [-2.292, -2.34, 17.297], [-7.594, -3.852, 17.29], [-4.505, -4.656, 17.43], [-6.693, -6.944, 17.144], [-10.281, -1.29, 14.674], [-3.576, 5.678, 14.674], [-9.387, -4.387, 14.674], [-5.811, 3.355, 14.674], [-2.682, 2.581, 14.674], [-8.493, -7.484, 14.674], [-8.046, 1.032, 14.674], [-4.917, 0.258, 14.674], [-1.788, -0.516, 14.674], [-11.175, 1.806, 14.674], [-7.152, -2.065, 14.674], [-4.023, -2.839, 14.674], [-4.47, 8.774, 14.674], [-6.258, -5.161, 14.674], [-6.705, 6.452, 14.674], [-8.94, 4.129, 14.674], [-2.682, 9.29, 12.068], [-4.917, 6.968, 12.068], [-1.788, 6.194, 12.068], [-7.152, 4.645, 12.068], [-4.023, 3.871, 12.068], [-0.894, 3.097, 12.068], [-9.387, 2.323, 12.068], [-6.258, 1.548, 12.068], [-3.129, 0.774, 12.068], [0.0, 0.0, 12.068], [-8.493, -0.774, 12.068], [-5.364, -1.548, 12.068], [-2.235, -2.323, 12.068], [-7.599, -3.871, 12.068], [-4.47, -4.645, 12.068], [-6.705, -6.968, 12.068], [-10.281, -1.29, 9.439], [-3.576, 5.678, 9.439], [-9.387, -4.387, 9.439], [-5.811, 3.355, 9.439], [-2.682, 2.581, 9.439], [-8.493, -7.484, 9.439], [-8.046, 1.032, 9.439], [-4.917, 0.258, 9.439], [-1.788, -0.516, 9.439], [-11.175, 1.806, 9.439], [-7.152, -2.065, 9.439], [-4.023, -2.839, 9.439], [-4.47, 8.774, 9.439], [-6.258, -5.161, 9.439], [-6.705, 6.452, 9.439], [-8.94, 4.129, 9.439], [-2.682, 9.29, 7.0], [-4.917, 6.968, 7.0], [-1.788, 6.194, 7.0], [-7.152, 4.645, 7.0], [-4.023, 3.871, 7.0], [-0.894, 3.097, 7.0], [-9.387, 2.323, 7.0], [-6.258, 1.548, 7.0], [-3.129, 0.774, 7.0], [0.0, 0.0, 7.0], [-8.493, -0.774, 7.0], [-5.364, -1.548, 7.0], [-2.235, -2.323, 7.0], [-7.599, -3.871, 7.0], [-4.47, -4.645, 7.0], [-6.705, -6.968, 7.0]]}, "structure_after_dft": {"cell_A": [[-3.576, 12.387, 0.0], [-8.94, -9.291, 0.0], [0.0, 0.0, 32.375]], "symbols": ["Ga", "Ga", "S", "S", "Ga", "Ga", "S", "S", "Ga", "Ga", "S", "S", "Ga", "Ga", "S", "S", "Ga", "Ga", "S", "S", "Ga", "Ga", "S", "S", "Ga", "Ga", "S", "S", "Ga", "Ga", "S", "S", "Ga", "Ga", "S", "S", "Ga", "Ga", "S", "S", "Ga", "Ga", "S", "S", "Ga", "Ga", "S", "S", "Ga", "Ga", "S", "S", "Zr", "Zr", "Zr", "Zr", "Zr", "Zr", "Zr", "Zr", "Zr", "Zr", "Zr", "Zr", "Zr", "Zr", "Zr", "Zr", "Zr", "Zr", "Zr", "Zr", "Zr", "Zr", "Zr", "Zr", "Zr", "Zr", "Zr", "Zr", "Zr", "Zr", "Zr", "Zr", "Zr", "Zr", "Zr", "Zr", "Zr", "Zr", "Zr", "Zr", "Zr", "Zr", "Zr", "Zr", "Zr", "Zr", "Zr", "Zr", "Zr", "Zr", "Zr", "Zr", "Zr", "Zr", "Zr", "Zr", "Zr", "Zr", "Zr", "Zr", "Zr", "Zr", "Zr", "Zr", "Zr", "Zr", "Zr", "Zr", "Zr", "Zr", "Zr", "Zr", "Zr", "Zr", "Zr", "Zr", "Zr", "Zr", "Zr", "Zr"], "positions_A": [[-11.456, 1.85, 24.264], [-11.145, 2.254, 21.879], [-11.509, 3.93, 25.434], [-10.778, 3.668, 18.873], [-13.077, 4.938, 23.974], [-12.127, 4.626, 21.765], [-13.227, 7.245, 24.314], [-13.048, 8.018, 19.171], [-15.024, 8.037, 23.071], [-14.886, 7.669, 20.617], [-15.038, 10.059, 24.188], [-16.118, 8.812, 19.058], [-10.111, 4.625, 23.635], [-10.091, 5.205, 20.613], [-9.721, 7.005, 23.942], [-9.907, 7.149, 19.092], [-11.479, 8.138, 23.022], [-11.216, 8.483, 20.556], [-11.394, 10.18, 24.087], [-10.882, 10.43, 19.197], [-13.255, 11.344, 23.333], [-14.118, 12.309, 21.205], [-13.098, 13.074, 24.93], [-13.581, 12.499, 18.901], [-7.855, 7.995, 22.944], [-6.738, 8.357, 20.798], [-7.853, 10.142, 23.937], [-7.598, 9.597, 19.078], [-9.635, 11.298, 22.99], [-10.359, 12.119, 20.792], [-9.58, 13.223, 24.352], [-8.636, 12.784, 19.25], [-11.535, 14.31, 23.628], [-12.011, 13.946, 21.242], [-11.56, 16.428, 24.513], [-11.097, 15.274, 19.208], [-4.339, 8.152, 23.362], [-4.2, 9.316, 21.19], [-4.44, 9.967, 24.892], [-4.334, 8.827, 18.887], [-5.844, 11.274, 23.526], [-4.827, 11.848, 21.272], [-6.15, 13.329, 24.644], [-5.216, 11.897, 18.899], [-7.82, 14.163, 23.165], [-6.93, 13.376, 20.94], [-8.01, 16.353, 23.902], [-6.236, 15.003, 19.263], [-9.976, 17.287, 22.979], [-11.202, 17.222, 20.789], [-9.738, 19.318, 24.135], [-10.31, 18.803, 19.205], [-2.724, 9.286, 17.075], [-4.986, 6.938, 17.273], [-1.822, 6.14, 17.232], [-7.178, 4.672, 17.258], [-3.957, 3.875, 17.285], [-0.946, 3.132, 17.298], [-9.348, 2.27, 17.293], [-6.236, 1.575, 17.279], [-3.186, 0.8, 17.288], [-0.004, 0.036, 17.145], [-8.454, -0.817, 17.164], [-5.414, -1.49, 17.368], [-2.303, -2.324, 17.259], [-7.619, -3.872, 17.231], [-4.503, -4.649, 17.328], [-6.703, -6.931, 17.13], [-10.281, -1.29, 14.679], [-3.576, 5.678, 14.679], [-9.387, -4.387, 14.679], [-5.811, 3.355, 14.679], [-2.682, 2.581, 14.679], [-8.493, -7.484, 14.679], [-8.046, 1.032, 14.679], [-4.917, 0.258, 14.679], [-1.788, -0.516, 14.679], [-11.175, 1.806, 14.679], [-7.152, -2.065, 14.679], [-4.023, -2.839, 14.679], [-4.47, 8.774, 14.679], [-6.258, -5.161, 14.679], [-6.705, 6.452, 14.679], [-8.94, 4.129, 14.679], [-2.682, 9.29, 12.107], [-4.917, 6.968, 12.107], [-1.788, 6.194, 12.107], [-7.152, 4.645, 12.107], [-4.023, 3.871, 12.107], [-0.894, 3.097, 12.107], [-9.387, 2.323, 12.107], [-6.258, 1.548, 12.107], [-3.129, 0.774, 12.107], [0.0, 0.0, 12.107], [-8.493, -0.774, 12.107], [-5.364, -1.548, 12.107], [-2.235, -2.323, 12.107], [-7.599, -3.871, 12.107], [-4.47, -4.645, 12.107], [-6.705, -6.968, 12.107], [-10.281, -1.29, 9.462], [-3.576, 5.678, 9.462], [-9.387, -4.387, 9.462], [-5.811, 3.355, 9.462], [-2.682, 2.581, 9.462], [-8.493, -7.484, 9.462], [-8.046, 1.032, 9.462], [-4.917, 0.258, 9.462], [-1.788, -0.516, 9.462], [-11.175, 1.806, 9.462], [-7.152, -2.065, 9.462], [-4.023, -2.839, 9.462], [-4.47, 8.774, 9.462], [-6.258, -5.161, 9.462], [-6.705, 6.452, 9.462], [-8.94, 4.129, 9.462], [-2.682, 9.29, 7.042], [-4.917, 6.968, 7.042], [-1.788, 6.194, 7.042], [-7.152, 4.645, 7.042], [-4.023, 3.871, 7.042], [-0.894, 3.097, 7.042], [-9.387, 2.323, 7.042], [-6.258, 1.548, 7.042], [-3.129, 0.774, 7.042], [0.0, 0.0, 7.042], [-8.493, -0.774, 7.042], [-5.364, -1.548, 7.042], [-2.235, -2.323, 7.042], [-7.599, -3.871, 7.042], [-4.47, -4.645, 7.042], [-6.705, -6.968, 7.042]]}}], "notes_on_the_results": {"notes": ["a bond in the sheet has changed by over 10%, so the barriers only say where the free sheet's edges would lie"]}, "run_times": ["starting structure from the learned potential PET-MAD, 2 runs (116 to 132 atoms): 106 to 188 s each on 16 vCPUs (AMD EPYC, Intel Xeon).", "r²SCAN+rVV10 relaxation in our DFT code, 2 runs (116 to 132 atoms): 854 to 2,053 s each on 60 vCPUs (AMD EPYC, Intel Xeon).", "r²SCAN+rVV10 single point in our DFT code, 2 runs (116 to 132 atoms): 206 to 255 s each on 60 vCPUs (AMD EPYC, Intel Xeon).", "r²SCAN+rVV10 single points on the whole and its two parts in our DFT code, 2 runs (116 to 132 atoms): 150 to 619 s each on 60 vCPUs (AMD EPYC)."]}